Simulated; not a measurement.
{"formula": "SrWO4", "space_group": "I4_1/a", "property": "elastic stiffness", "method": {"name": "r²SCAN, from the stresses under strains of about 1% with the atoms relaxed, at 0 K", "program": "dft", "known_error": "In our tests of r²SCAN on semiconductors and insulators without moments, the bulk modulus was typically 6% from the measured one (167 crystals), and the shear modulus 4%, mostly too high (57)."}, "notes": ["The constants are the independent ones, in Voigt's notation, with x along a and y in the plane of a and b.", "The first three moduli are a polycrystal's, as Hill's means of Reuss's and Voigt's bounds, and they give the sound speeds and the Debye temperature. The hydrostatic bulk modulus is a single crystal's, in the limit of zero pressure. The minimum conductivity is Cahill's estimate of what vibrations alone would carry in the same solid fully disordered, at high temperature, and isn't the crystal's.", "An elastically stable crystal can still have unstable vibrations.", "The values leave out spin–orbit coupling.", "The remaining notes are on the crystal's structure and ground state.", "In a wide-gap oxide of Ti, V, Nb, Ta, Mo or W, the gap in r²SCAN is typically 0 to 15% below the measured edge of absorption, by our tests."], "structure": {"origin_choice": 2, "cell": {"a": 5.431, "c": 11.936}, "sites": [["Sr", "4a", 0, 0.25, 0.125], ["W", "4b", 0, 0.25, 0.625], ["O", "16f", 0.1411, 0.015, 0.7076]], "relaxed_in": "r²SCAN", "starting_structure": "a calculated one from the Materials Project"}, "values": {"bulk_modulus_GPa": 73.5, "shear_modulus_GPa": 35.5, "young_modulus_GPa": 91.8, "poisson_ratio": 0.29, "elastically_stable": true, "elastic_constants_GPa": {"C11": 125, "C12": 62.6, "C13": 45.3, "C33": 109, "C44": 34.9, "C66": 46.4, "C16": -14.5}, "density_g_per_cm3": 6.33, "hydrostatic_bulk_modulus_GPa": 72.9, "bulk_modulus_bounds_GPa": [72.9, 74.0], "shear_modulus_bounds_GPa": [34.0, 37.0], "universal_anisotropy_index": 0.45, "bulk_over_shear_modulus": 2.07, "young_moduli_along_x_y_z_GPa": [78.9, 78.9, 87.4], "linear_compressibilities_along_x_y_z_per_TPa": [3.9, 3.9, 5.92], "longitudinal_sound_speed_km_per_s": 4.37, "transverse_sound_speed_km_per_s": 2.37, "mean_sound_speed_km_per_s": 2.64, "debye_temperature_K": 322, "minimum_lattice_thermal_conductivity_W_per_m_K": 0.85}, "measured": ["The measured bulk modulus is 63 ± 7 GPa, at room temperature, by x-ray diffraction under pressure, on a powder (Errandonea et al., arXiv:cond-mat/0504133, 2005).", "Crystals usually soften as they warm, so a modulus that is measured at room temperature tends to lie below the true one at 0 K.", "Measured: bulk modulus 63 GPa (scheelite, powder, ADXRD in diamond-anvil cell).", "Measured: bulk modulus 64 GPa.", "Measured: density 6.372 g/cm³ (tetragonal, X-ray).", "Measured: density 6.35 g/cm³ (scheelite, calculated from X-ray cell)."], "ground_state": {"method": "r²SCAN", "program": "dft", "energy_above_hull_meV_per_atom": 0, "magnetic_order": "none"}, "run_times": {"this_property": ["r²SCAN relaxation in a fixed cell for the elastic constants, 5 runs (12 atoms, 128 k-points): from 6 s (1 step) to 33 s (6 steps) on 16 vCPUs, summing to 84 s."]}}